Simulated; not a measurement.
{"formula": "Cu2MnAl", "space_group": "Fm-3m", "property": "Bader charges", "method": {"name": "r²SCAN, with Bader's analysis of the density", "program": "our DFT code", "known_error": "In our tests on over 100 crystals, our DFT code's and VASP's mean charges of an element differed by 0.01 e in the median, and by about 0.3 e at most, in perchlorates, where our DFT code's match a calculation with all the electrons."}, "notes": ["A Bader charge is not an oxidation state: in a salt it's usually smaller, and in an alloy it also counts how the atoms share the space.", "Our own script averages the atoms' charges, and gives any maximum of the density on a bond between two like atoms of a non-metal or metalloid to those atoms.", "Electrons between the atoms, as in an electride, count as an atom's unless the density has a maximum there.", "The remaining notes are on the crystal's structure and ground state.", "r²SCAN can give a metal moments that are too large, or that the real one lacks, and can choose the wrong order."], "structure": {"cell": {"a": 5.907}, "sites": [["Cu", "8c", 0.25, 0.25, 0.25], ["Mn", "4a", 0, 0, 0], ["Al", "4b", 0.5, 0.5, 0.5]], "relaxed_in": "r²SCAN", "starting_structure": "a measured one from the Crystallography Open Database"}, "values": {"mean_charges_e": {"Cu": -1.0, "Mn": 0.56, "Al": 1.43}, "mean_basin_volumes_Å3": {"Cu": 15.8, "Mn": 11.7, "Al": 8.2}}, "ground_state": {"method": "r²SCAN", "program": "our DFT code", "energy_above_hull_meV_per_atom": 0, "magnetic_order": "ferromagnetic"}, "run_times": {"this_property": ["Our DFT code, r²SCAN single point with Bader charges (4 atoms, 16×16×16 k-mesh, spin-polarised): 35 s on 4 vCPUs (Intel Xeon)."]}}